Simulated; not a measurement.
{"formula": "SrIrF6", "space_group": "R-3", "property": "magnetic ordering temperature, exchange couplings and magnons", "method": {"name": "r²SCAN fit to collinear orders' energies, with a classical Monte Carlo", "program": "The DFT code and UppASD 6.0.2", "known_error": "On insulators in our tests, it came within a quarter of the measured ordering temperature for 8 of 17, and was mostly too high."}, "notes": ["These values belong to the calculated collinear order, which may well not be the real one, and another order would have others.", "The couplings are from the energies of collinear orders, with the relaxed crystal held. 14 runs were made, in cells of up to 32 atoms. The k-meshes have 40 to 98 points.", "The Curie–Weiss temperature is much rougher than an ordering temperature, and can have the wrong sign where couplings compete.", "A coupling's neighbours are the number of such pairs that an atom of its first site has, on average.", "With the same couplings, quantum spins S would have mean-field and Curie–Weiss temperatures (S + 1)/S times as large as these classical ones.", "The values leave out spin–orbit coupling.", "The remaining notes are on the crystal's structure and ground state.", "With spin–orbit coupling a gap in r²SCAN is usually too narrow, so it needn't be nearer the real one than the gap without.", "The magnetic orders were compared without spin–orbit coupling, which is strong on Ir, and can change which is lowest.", "r²SCAN can choose the wrong magnetic order, or give one to a crystal that really has none."], "caution": "The crystal's structure or ground state is in some doubt; see the notes after the results.", "structure": {"cell": {"a": 5.365, "c": 15.367}, "sites": [["Sr", "3a", 0, 0, 0], ["Ir", "3b", 0, 0, 0.5], ["F", "18f", 0.0526, 0.3659, 0.2417]], "relaxed_in": "r²SCAN", "starting_structure": "a calculated one, made by putting other elements into a structure from the Materials Project or the Crystallography Open Database and relaxing it with the learned potential PET-OMat"}, "values": {"curie_temperature_K": 0.71, "mean_field_temperature_K": 0.97, "curie_weiss_temperature_K": 0.97, "model_keeps_the_order": true, "magnon_bandwidth_meV": 1.0, "spin_wave_stiffness_meV_Å2": 2.3, "exchange_stiffness_pJ_per_m": 0.01, "mean_spins_with_what_they_induce_μB": {"Ir": 1.0}, "chief_couplings": [{"pair": "Ir–Ir", "distance_Å": 5.37, "neighbours": 6, "J_meV": 0.0}, {"pair": "Ir–Ir", "distance_Å": 5.99, "neighbours": 6, "J_meV": 0.04}, {"pair": "Ir–Ir", "distance_Å": 8.04, "neighbours": 6, "J_meV": 0.0}]}, "ground_state": {"method": "r²SCAN", "program": "dft", "energy_above_hull_meV_per_atom": 34, "magnetic_order": "ferromagnetic", "kind_of_order_is_decided_in_this_method": false}, "notes_on_the_results": {"notes": ["They are fitted to E = −Σ J e·e over pairs of unit vectors, so a positive J favours parallel spins. There are 4 couplings, out to 9.3 Å, which take in those of longer bonds. Of the couplings, 1 is too small to tell from none, and taken as none. The fit misses the energies by 0.00 meV per spin, where those energies span 0.26 meV per spin.", "All of one atom's couplings add up to: Ir +0.25 meV.", "In the model this order is stable against every small turn, so no spiral, canting or other order lies lower.", "The magnons are from linear spin-wave theory without anisotropy. Their stiffness is the geometric mean of three principal values that run from 1.3 to 6.7 meV Å².", "The remaining notes are on the crystal's structure and ground state.", "The crystal lies 34 meV per atom above another structure of this formula, one built by analogy with a form of BaIrF₆, in space group P-1.", "The magnetic order is undecided, since the lowest states are too close to rank with confidence.", "The gap depends on the order: in r²SCAN and on the same k-points, another state, with opposed spins and no net moment, has a gap that is 0.09 eV wider.", "Without a U, the gap in r²SCAN of a compound with moments on an open d shell can be several times too narrow.", "Spin–orbit coupling takes the ground state's largest spin moment from 0.52 to 0.33 μB."]}, "run_times": {"this_property": ["r²SCAN single point, 14 runs (spin-polarised): from 6 s (16 atoms, 98 k-points) to 30 s (32 atoms, 40 k-points) on 16 vCPUs (AMD EPYC), summing to 4.3 min.", "UppASD, classical Heisenberg Monte Carlo temperature scan with the model's ground state and spin waves (1 spin and 9 couplings per cell, supercells of some thousands of spins): 23 s on 16 vCPUs (AMD EPYC).", "Together these used 75 vCPU-minutes."]}}